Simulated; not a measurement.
{"formula": "SrCa2Mg", "space_group": "P4/mmm", "property": "plasma frequency and Fermi velocity", "method": {"name": "r²SCAN", "program": "The DFT code and BoltzTraP2 26.3.1", "known_error": "In our tests on 28 metals, its plasma frequencies missed the measured ones by 13% in the median and were mostly too high, most of all in the magnets Fe and FeSn, at 1.7 and 2.6 times the measured."}, "notes": ["BoltzTraP2 interpolated the bands from 765 irreducible k-points. The sums over the Fermi surface are at 300 K, without spin–orbit coupling. The plasma frequency is Drude's, unscreened. All electrons are taken to have one mean free path λ, which isn't calculated. Correlations that make electrons heavier are left out."], "structure": {"cell": {"a": 4.028, "c": 9.987}, "sites": [["Sr", "1a", 0, 0, 0], ["Ca", "2h", 0.5, 0.5, 0.304], ["Mg", "1b", 0, 0, 0.5]], "relaxed_in": "r²SCAN", "starting_structure": "a calculated one from the Alexandria database"}, "values": {"plasma_frequency_eV": 4.24, "rms_fermi_velocity_1e5_m_per_s": 5.05, "resistivity_times_mean_free_path_1e-16_ohm_m2": 15.1, "lowest_plasma_frequency_eV": 4.17, "highest_plasma_frequency_eV": 4.4, "resistivity_times_mean_free_path_along_best_axis_1e-16_ohm_m2": 13.6, "resistivity_times_mean_free_path_along_worst_axis_1e-16_ohm_m2": 16.0}, "ground_state": {"method": "r²SCAN", "program": "dft", "energy_above_hull_meV_per_atom": 34, "magnetic_order": "none"}, "notes_on_the_results": {"notes": ["The plasma frequency is 4.17 eV in the ab plane and 4.40 along c, with a root mean square of 4.24. On their own k-mesh, these sums have 1.09 states per eV and atom at the Fermi level.", "The resistivity times λ is 16.0 × 10⁻¹⁶ Ω m² in the ab plane and 13.6 along c, with a harmonic mean of 15.1."]}, "run_times": {"this_property": ["r²SCAN single point with band energies, 6 runs (4 atoms, 294 k-points): from 9 s (bands at 135 k-points) to 34 s (bands at 320 k-points) on 4 vCPUs, summing to 94 s.", "r²SCAN single point with band energies (4 atoms, 294 k-points, bands at 765 k-points): 7 s on 16 vCPUs (Intel Xeon).", "BoltzTraP2, band interpolation and Boltzmann transport, 4 runs (4 atoms, 5 bands): from 5 s (315 irreducible k-points) to 7 s (765 irreducible k-points) on 4 vCPUs (AMD EPYC), summing to 25 s.", "Together these used 9.8 vCPU-minutes."]}}